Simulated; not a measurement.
{"formula": "Ag2FeInO4", "space_group": "P-3m1", "property": "magnetic ground state among collinear orders", "method": {"name": "r²SCAN+U (U = 2.5 eV on Fe)", "program": "dft", "known_error": "On oxides and halides with a U in our tests, it told rightly whether a magnet has a net moment or is an antiferromagnet in 158 of 184, missed measured ordered moments by 0.3 μB on average, and gave an order to 10 of 11 that really have none. Its competing phases and elements may have used one too. Put on one zero, their energies agreed within 0.13 meV per atom in nine of ten, but about one magnetic run in fifty ended in another state."}, "notes": ["The moments are spins alone, and a site's is that within a sphere whose radius is about 0.4 of its atom's shortest bond.", "A label such as O1 counts that element's sites, in the structure's order.", "In our tests on oxides, the gap in r²SCAN with a U missed measured ones by 0.5 eV on average, and was about as often too wide as too narrow."], "caution": "Some of these results are doubtful; see the notes after them.", "values": {"magnetic_order": "antiferromagnetic", "kind_of_order_is_decided_in_this_method": true, "net_moment_μB_per_formula_unit": 0.0, "site_moments_μB": {"Fe": [4.03, -4.03], "O1": [0.09, -0.09]}, "list_of_orders": [{"order": "the ground state's order (spins opposed in 2/3 of the Fe–Fe pairs at 3.17 Å, 1/3 at 5.48 Å and all at 12.56 Å)", "energy_meV_per_magnetic_atom": -14.0}, {"order": "spins opposed in 2/3 of the Fe–Fe pairs at 3.17 Å, 1/3 at 5.48 Å and half at 12.56 Å", "energy_meV_per_magnetic_atom": -14.0}, {"order": "spins opposed in 2/3 of the Fe–Fe pairs at 3.17 Å, 1/3 at 5.48 Å and none at 12.56 Å", "energy_meV_per_magnetic_atom": -13.9}, {"order": "spins opposed in 1/3 of the Fe–Fe pairs at 3.17 Å, 2/3 at 5.48 Å and none at 12.56 Å", "energy_meV_per_magnetic_atom": -11.2}, {"order": "parallel spins", "energy_meV_per_magnetic_atom": 0}]}, "structure": {"cell": {"a": 3.168, "c": 12.535}, "sites": [["Ag", "2d", "1/3", "2/3", 0.2431], ["Fe", "1a", 0, 0, 0], ["In", "1b", 0, 0, 0.5], ["O", "2d", "1/3", "2/3", 0.0772], ["O", "2d", "1/3", "2/3", 0.4097]], "relaxed_in": "r²SCAN+U (U = 2.5 eV on Fe)", "starting_structure": "a calculated one from the Open Quantum Materials Database"}, "ground_state": {"method": "r²SCAN+U", "program": "dft", "energy_above_hull_meV_per_atom": 28}, "notes_on_the_results": {"notes": ["By their coarse meshes of k-points, the list's energies can be several meV off.", "Spins are opposed in 2/3 of the Fe–Fe pairs at 3.17 Å.", "This is the lowest state found from nine collinear starts. The list's distances and energies, per Fe, are from rougher runs with fewer k-points, on the structure relaxed from parallel spins. With the two compared states relaxed and with the full k-points, this state lies 16.6 meV per Fe below parallel spins. The list leaves out further states, from −9.9 up.", "In its magnetic order, a distortion shifts atoms by up to 0.01 Å, which is averaged out in the structure that is given."]}}